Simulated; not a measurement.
{"formula": "BaZnSbF7", "space_group": "P2_1/c", "property": "effective masses", "method": {"name": "r²SCAN without spin–orbit coupling or phonons, as the bare bands' conductivity masses, averaged over each edge's carriers at 300 K", "program": "The DFT code and BoltzTraP2 26.3.1"}, "notes": ["A carrier's mass is the harmonic mean over directions.", "The distance to the next band is the least at one k-point, among the states within 0.1 eV of the edge.", "Spin–orbit coupling on its heavy atoms can change the masses markedly.", "Coordinates of k are in the reciprocal axes of the conventional cell.", "The remaining notes are on the crystal's structure and ground state.", "The gap of a halide in r²SCAN is typically 25 to 35% too narrow, by our tests."], "caution": "Some of these results are doubtful; see the notes after them.", "values": {"electron_mass_mₑ": 4.7, "electron_masses_by_direction_mₑ": {"at 7° from a": 2.1, "along b": 9.7, "at 7° from the normal to the ab plane": 19}, "electron_density_of_states_mass_mₑ": 6.7, "effective_density_of_conduction_states_at_300_K_per_cm3": 4.4e+20, "conduction_bottom_at": "near k = (0.5, 0.44, 0)", "distance_to_the_next_conduction_band_eV": 0.0, "hole_mass_mₑ": 3.1, "hole_masses_by_direction_mₑ": {"along b": 2.1, "at 26° from a": 2.4, "along [101]": 15}, "hole_density_of_states_mass_mₑ": 3.8, "effective_density_of_valence_states_at_300_K_per_cm3": 1.8e+20, "valence_top_at": "zone-boundary point k = (0.5, 0, 0)", "distance_to_the_next_valence_band_eV": 0.0}, "structure": {"cell": {"a": 5.326, "b": 11.176, "c": 9.879, "beta": 94.02}, "sites": [["Ba", "4e", 0.2411, 0.1583, 0.0359], ["Zn", "4e", 0.2, 0.6497, 0.7851], ["Sb", "4e", 0.2789, 0.5773, 0.1411], ["F", "4e", 0.0024, 0.6968, 0.2215], ["F", "4e", 0.1379, 0.1218, 0.6345], ["F", "4e", 0.1425, 0.5668, 0.6156], ["F", "4e", 0.3146, 0.7279, 0.9545], ["F", "4e", 0.3568, 0.0077, 0.3647], ["F", "4e", 0.3445, 0.5307, 0.3369], ["F", "4e", 0.4834, 0.7265, 0.2096]], "relaxed_in": "r²SCAN", "starting_structure": "a calculated one from the Alexandria database"}, "ground_state": {"method": "r²SCAN", "program": "dft", "energy_above_hull_meV_per_atom": 54, "magnetic_order": "none"}, "notes_on_the_results": {"on_the_method": {"known_error": "We have no test on bands as narrow as its electrons' and holes', whose masses depend strongly on the functional, and whose real carriers often hop as small polarons."}}, "run_times": {"this_property": ["r²SCAN single point with band energies, 6 runs (40 atoms, 20 k-points): from 11 s (bands at 1 k-point) to 4.9 min (bands at 320 k-points) on 16 vCPUs, summing to 13 min.", "BoltzTraP2, band interpolation and Boltzmann transport (40 atoms, 8 bands, 468 irreducible k-points): 4 s on 4 vCPUs (AMD EPYC).", "Together these used 3.5 vCPU-hours."]}}